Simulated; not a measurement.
{"formula": "KAl5S8", "space_group": "C2/m", "property": "electric field gradients and quadrupole couplings", "method": {"name": "r²SCAN", "program": "dft", "known_error": "In our tests on 74 crystals, 83 quadrupole couplings of various elements lay typically 10% from the measured ones, and within 25% four times in five, though small ones can be far off."}, "notes": ["The gradients are for atoms at rest. Vzz is the tensor's principal value of largest size. A coupling is the size of eQVzz/h, for the isotope's tabulated quadrupole moment Q (Stone, IAEA, INDC(NDS)-0833, 2021). A site's number counts its element's sites in the structure's order.", "The remaining notes are on the crystal's structure and ground state.", "The gap in r²SCAN is typically 20 to 30% too narrow, by our tests."], "caution": "Some of these results are doubtful; see the notes after them.", "structure": {"cell": {"a": 17.749, "b": 3.538, "c": 8.719, "beta": 105.35}, "sites": [["K", "2a", 0, 0, 0], ["Al", "2d", 0, 0.5, 0.5], ["Al", "4i", 0.1524, 0, 0.4495], ["Al", "4i", 0.2069, 0, 0.8423], ["S", "4i", 0.0805, 0, 0.6415], ["S", "4i", 0.2611, 0, 0.3464], ["S", "4i", 0.3327, 0, 0.0173], ["S", "4i", 0.4209, 0, 0.687]], "relaxed_in": "r²SCAN", "starting_structure": "a calculated one, made by putting other elements into a structure from the Materials Project or the Crystallography Open Database and relaxing it with the learned potential PET-OMat"}, "values": {"sites": {"K": {"Vzz_1e21_V_per_m2": -1.72, "asymmetry": 0.64, "isotope": "39K", "quadrupole_coupling_size_MHz": 2.5, "highest_NQR_line_MHz": 1.33}, "Al1": {"Vzz_1e21_V_per_m2": -0.52, "asymmetry": 0.32, "Vzz_axis": "towards a neighbouring S", "isotope": "27Al", "quadrupole_coupling_size_MHz": 1.85, "highest_NQR_line_MHz": 0.545}, "Al2": {"Vzz_1e21_V_per_m2": -1.53, "asymmetry": 0.88, "Vzz_axis": "towards a neighbouring S", "isotope": "27Al", "quadrupole_coupling_size_MHz": 5.42, "highest_NQR_line_MHz": 1.46}, "Al3": {"Vzz_1e21_V_per_m2": 0.97, "asymmetry": 0.61, "Vzz_axis": "at 75° to its shortest bond (to S)", "isotope": "27Al", "quadrupole_coupling_size_MHz": 3.45, "highest_NQR_line_MHz": 0.973}, "S1": {"Vzz_1e21_V_per_m2": 3.15, "asymmetry": 0.14, "isotope": "33S", "quadrupole_coupling_size_MHz": 5.28, "highest_NQR_line_MHz": 2.65}, "S2": {"Vzz_1e21_V_per_m2": -3.32, "asymmetry": 0.55, "isotope": "33S", "quadrupole_coupling_size_MHz": 5.57, "highest_NQR_line_MHz": 2.92}, "S3": {"Vzz_1e21_V_per_m2": -3.05, "asymmetry": 0.29, "isotope": "33S", "quadrupole_coupling_size_MHz": 5.12, "highest_NQR_line_MHz": 2.6}, "S4": {"Vzz_1e21_V_per_m2": -2.94, "asymmetry": 0.53, "isotope": "33S", "quadrupole_coupling_size_MHz": 4.94, "highest_NQR_line_MHz": 2.58}}}, "ground_state": {"method": "r²SCAN", "program": "dft", "energy_above_hull_meV_per_atom": 43, "magnetic_order": "none"}, "notes_on_the_results": {"notes": ["By Löwdin's projections, Al1's p orbital along the axis of Vzz holds 0.58 electrons, and the two across it 0.56 each on average; Al2's p orbital along the axis of Vzz holds 0.57 electrons, and the two across it 0.54 each on average; Al3's p orbital along the axis of Vzz holds 0.54 electrons, and the two across it 0.56 each on average. These counts move charge from anions to cations, so they compare only between sites with like neighbours, and to about 0.03 electron. In our tests an imbalance of under 0.2 electron followed the gradient poorly.", "Where the asymmetry is near 1, Vzz's sign and axis say little."]}, "run_times": {"this_property": ["r²SCAN single point with electric field gradients (14 atoms, 192 k-points): 4 s on 16 vCPUs (AMD EPYC).", "r²SCAN single point (14 atoms, 192 k-points): 5 s on 16 vCPUs (AMD EPYC).", "Together these used 2.4 vCPU-minutes."]}}